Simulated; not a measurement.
{"material": "amorphous SiO₂/largely crystalline HfO₂ with an oxide layer of 75% Ce and 25% Sr", "family": "dipole layers between amorphous silica and largely crystalline hafnia", "design": {"dopant": "Sr", "codopant": "Ce", "share": 75}, "added_cations_1e14_per_cm2": {"Ce": 5.44, "Sr": 1.81}, "method": "Learned potentials made this structure. NEP89 quenched the two films, and PET-MAD relaxed them, and then, with every mass set to 25 u, melted the middle of the stack at 5000 K, held it at 3200 K for 4.5 ps, cooled it to 1400 K in 9 ps and then to 100 K, and relaxed it. r²SCAN at 500 eV (PAW, Γ point, dipole correction) then relaxed it for up to 12 steps, towards 0.12 eV/Å. Atoms tagged 0 stayed where the potentials put them, and those tagged 2 moved as one body. The undoped stacks' and crystalline oxides' values were calculated beforehand in the DFT code, with the same PAW files. A threshold shift is the vacuum step of a blank, which is the same stack with a layer of HfO₂, less this stack's.", "check_against_measurements": "This method missed its check: for six elements, differences between mean shifts were 0.32 V off, where 0.25 was allowed and predicting no change gives 0.44. That supports a large change's direction, and not its size. The other quantities are unchecked. No measured shift was compared for Ce. Measured with Sr alone, in other stacks: the most negative of five caps of unknown dose (Kirsch et al., Applied Physics Letters, 2008), whose shifts were 0.25 to 0.6 V in size (Sivasubramani et al., VLSI Symposium 2007).", "limits": "There is no silicon channel, gate metal or fixed charge, and the layer was put at the interface by hand. The potentials have no explicit long-range electrostatics. PET-MAD's energies favour large dipoles more than r²SCAN's do, so it probably exaggerates differences between layers. The slab's free faces can set its gap. The melt's height is fixed by an assumed volume for each oxide, which the added thickness mostly repeats.", "note": "This is one small glass. Its step scatters from glass to glass by 0.6 to 1.2 V, depending on the layer, so only the mean of many is a prediction. A state's shares are as the DFT code divides it among the atoms, and another division would give other shares.", "zero_of_the_shifts": "The blank only adds HfO₂ to HfO₂, which should shift nothing, yet its vacuum step lies 0.26 ± 0.05 V from that of the stack with no layer, for an unknown cause. So the zero of these shifts is unsure by about that much, and those from the blank were mostly more negative than the measured ones.", "threshold_shift_of_all_cells_V": {"mean": -0.599, "standard_error": 0.063, "cells": 122, "mean_from_the_stack_with_no_layer": -0.347}, "r2SCAN": {"vacuum_step_hafnia_less_silica_eV": -1.047, "slab_gap_eV": 1.019, "highest_filled_state_shares": {"Si": 0.05, "O": 0.94, "Hf": 0.0, "Sr": 0.01, "Ce": 0.0}, "lowest_empty_state_shares": {"Si": 0.0, "O": 0.05, "Hf": 0.0, "Sr": 0.0, "Ce": 0.95}, "threshold_shift_V": -0.579, "largest_force_left_eV_per_angstrom": 0.21, "dopants": {"Ce": {"effective_coordination_number": 5.23, "oxygen_bond_angstrom": 2.247, "share_of_its_oxygens_on_Si": 0.31, "share_of_its_oxygens_on_Hf": 0.69}, "Sr": {"effective_coordination_number": 3.61, "oxygen_bond_angstrom": 2.412, "share_of_its_oxygens_on_Si": 1.0, "share_of_its_oxygens_on_Hf": 0.0}}, "Si_O_Si_bridges": 39, "oxygens_on_one_Si": 18, "O_O_bonds": 0}, "structure_from_the_learned_potentials": {"cell_angstrom": [10.5, 10.5, 29.0], "elements": "Si Si O O Si O O Si O Si Si Si O O O O Si Si O O O O Si O O O O O Si O Si O O O O O Si O Si O Si O O O O O O O O O Si O Si Si Si Si O Si O O O O O Si Si O O O O O O Si O O O O O O Hf O O O O O Hf O O Hf O Hf O O Hf O O O Hf Hf O Hf Hf O O Hf O O O O Hf Hf O Hf Hf Hf O O O O Hf O O O O O O O Hf O Hf Hf O O Hf O O O O Hf Hf Hf O Hf O O O Sr O O O O O O O O O Ce O Sr Ce O Ce Ce O Ce O Ce", "tags": "1001111011100101110100101010010110101001110001111110100011100001001110101122122121122222211111211212222112122221212111122211111121222121212111221111111111111111111111", "positions_angstrom": [[9.67, 8.336, 14.84], [10.06, 7.42, 6.107], [2.42, 7.739, 7.245], [3.668, 8.194, 9.632], [7.574, 2.483, 11.054], [0.811, 3.348, 9.449], [8.991, 5.977, 9.15], [6.4, 3.985, 6.653], [5.526, 10.02, 10.205], [8.056, 3.162, 13.844], [7.399, 9.61, 16.494], [7.18, 6.887, 5.801], [9.618, 8.591, 7.159], [4.701, 4.832, 12.2], [2.889, 2.609, 8.169], [0.707, 9.436, 9.765], [1.31, 2.603, 10.868], [7.922, 4.867, 9.319], [6.654, 5.325, 5.711], [2.354, 3.624, 11.62], [2.307, 5.9, 5.45], [6.117, 7.909, 5.07], [5.409, 4.403, 10.798], [0.992, 3.598, 6.644], [4.182, 4.352, 9.753], [8.722, 7.001, 5.241], [9.876, 6.44, 11.897], [6.251, 1.048, 8.217], [8.091, 9.01, 7.524], [1.939, 1.172, 10.334], [3.432, 8.661, 8.095], [9.315, 2.672, 14.717], [6.557, 5.336, 10.17], [0.709, 1.144, 8.091], [4.512, 6.828, 14.887], [4.889, 4.062, 7.223], [9.426, 5.756, 13.213], [2.571, 5.163, 7.924], [4.986, 8.916, 5.695], [2.522, 6.097, 12.623], [1.532, 0.127, 9.098], [0.068, 5.009, 14.154], [0.806, 8.001, 5.203], [0.138, 6.085, 6.868], [6.625, 2.439, 6.072], [6.697, 0.572, 16.46], [2.552, 1.268, 13.54], [4.992, 0.441, 13.729], [6.005, 2.903, 11.013], [8.416, 3.538, 10.192], [4.481, 8.987, 10.826], [2.778, 10.134, 8.088], [3.134, 4.583, 12.661], [1.266, 2.675, 7.978], [3.678, 4.028, 8.29], [6.469, 0.862, 6.592], [5.092, 7.886, 11.821], [3.497, 0.026, 13.251], [0.019, 9.664, 18.05], [7.447, 4.266, 7.852], [7.717, 10.283, 6.536], [4.834, 8.659, 7.301], [3.55, 8.438, 5.008], [6.787, 0.141, 9.452], [1.484, 5.181, 6.698], [7.299, 7.582, 7.286], [0.257, 2.233, 12.026], [7.806, 9.452, 9.03], [7.742, 0.984, 10.429], [5.354, 0.035, 5.668], [3.418, 9.821, 11.748], [2.321, 7.546, 5.63], [2.459, 7.594, 16.395], [1.179, 4.571, 16.457], [3.635, 4.42, 23.94], [6.08, 7.914, 23.988], [7.691, 0.805, 20.28], [6.4, 6.162, 22.176], [7.517, 0.914, 22.456], [8.18, 4.732, 16.529], [3.679, 6.159, 21.98], [6.276, 8.447, 16.588], [2.483, 7.887, 20.346], [8.934, 9.662, 21.979], [7.517, 4.413, 22.462], [8.888, 7.914, 23.937], [3.634, 0.915, 23.931], [2.268, 7.911, 22.458], [6.075, 0.91, 23.981], [9.876, 5.562, 16.074], [4.953, 6.533, 18.009], [7.789, 4.405, 20.26], [9.279, 9.634, 19.788], [5.265, 9.831, 18.688], [8.881, 0.916, 23.932], [4.983, 4.528, 19.782], [1.019, 7.878, 17.99], [10.182, 6.162, 23.565], [10.306, 6.001, 18.104], [2.268, 4.413, 22.462], [4.933, 9.66, 23.56], [6.399, 2.664, 22.174], [1.154, 9.663, 22.178], [9.073, 6.16, 19.865], [2.555, 2.919, 18.298], [6.079, 4.409, 23.992], [8.515, 9.349, 15.408], [8.927, 2.667, 21.98], [4.93, 6.16, 23.568], [2.265, 0.914, 22.46], [3.678, 2.67, 21.981], [1.143, 4.406, 18.643], [7.52, 7.912, 22.462], [3.786, 2.849, 19.866], [1.149, 6.161, 22.171], [5.21, 2.189, 18.672], [7.886, 9.566, 18.128], [7.776, 8.031, 20.329], [9.158, 2.694, 19.843], [8.886, 4.42, 23.938], [3.681, 9.66, 21.975], [1.148, 2.662, 22.17], [2.863, 0.898, 20.216], [7.836, 2.556, 18.301], [5.02, 7.837, 20.216], [2.474, 4.446, 20.358], [3.79, 7.461, 13.243], [4.852, 4.022, 16.544], [10.18, 9.661, 23.567], [3.823, 6.195, 19.838], [0.83, 7.91, 23.988], [0.824, 0.914, 23.989], [4.93, 2.662, 23.567], [6.612, 2.976, 14.552], [0.828, 4.41, 23.988], [10.276, 4.456, 20.149], [3.637, 7.913, 23.93], [3.677, 9.482, 19.917], [10.179, 2.663, 23.565], [6.367, 7.93, 18.72], [10.383, 7.658, 16.194], [6.651, 0.94, 18.526], [6.404, 9.661, 22.168], [8.927, 6.164, 21.979], [3.15, 9.154, 14.131], [10.006, 10.382, 11.804], [10.453, 2.786, 18.253], [2.377, 6.091, 18.394], [7.633, 6.38, 18.453], [3.109, 3.994, 14.187], [10.433, 9.055, 13.681], [1.055, 1.44, 15.985], [8.043, 2.157, 12.55], [8.956, 6.869, 14.414], [8.193, 4.666, 13.209], [4.008, 9.073, 16.342], [2.57, 9.378, 18.195], [0.441, 6.839, 9.904], [1.262, 1.019, 18.036], [10.306, 7.866, 19.798], [0.923, 2.696, 14.372], [6.603, 4.442, 18.014], [3.774, 0.641, 16.342], [4.868, 2.084, 15.179], [10.272, 0.895, 19.973], [3.382, 5.514, 16.268]]}, "structure_after_r2SCAN": {"cell_angstrom": [10.5, 10.5, 29.0], "elements": "Si Si O O Si O O Si O Si Si Si O O O O Si Si O O O O Si O O O O O Si O Si O O O O O Si O Si O Si O O O O O O O O O Si O Si Si Si Si O Si O O O O O Si Si O O O O O O Si O O O O O O Hf O O O O O Hf O O Hf O Hf O O Hf O O O Hf Hf O Hf Hf O O Hf O O O O Hf Hf O Hf Hf Hf O O O O Hf O O O O O O O Hf O Hf Hf O O Hf O O O O Hf Hf Hf O Hf O O O Sr O O O O O O O O O Ce O Sr Ce O Ce Ce O Ce O Ce", "tags": "1001111011100101110100101010010110101001110001111110100011100001001110101122122121122222211111211212222112122221212111122211111121222121212111221111111111111111111111", "positions_angstrom": [[9.845, 8.306, 14.893], [10.06, 7.42, 6.107], [2.42, 7.739, 7.245], [3.703, 8.158, 9.612], [7.585, 2.477, 11.005], [0.838, 3.387, 9.439], [8.962, 6.007, 9.144], [6.4, 3.985, 6.653], [5.527, 10.025, 10.238], [8.129, 3.174, 13.83], [7.576, 9.624, 16.488], [7.18, 6.887, 5.801], [9.618, 8.591, 7.159], [4.783, 4.731, 12.202], [2.889, 2.609, 8.169], [0.76, 9.419, 9.76], [1.289, 2.653, 10.863], [7.917, 4.875, 9.314], [6.654, 5.325, 5.711], [2.387, 3.569, 11.698], [2.307, 5.9, 5.45], [6.117, 7.909, 5.07], [5.422, 4.363, 10.748], [0.992, 3.598, 6.644], [4.148, 4.368, 9.761], [8.722, 7.001, 5.241], [10.088, 6.388, 11.928], [6.251, 1.048, 8.217], [8.091, 9.01, 7.524], [1.892, 1.185, 10.356], [3.432, 8.661, 8.095], [9.387, 2.564, 14.635], [6.549, 5.333, 10.154], [0.709, 1.144, 8.091], [4.683, 6.838, 14.894], [4.889, 4.062, 7.223], [9.594, 5.727, 13.24], [2.571, 5.163, 7.924], [4.986, 8.916, 5.695], [2.664, 5.996, 12.869], [1.538, 0.135, 9.091], [0.199, 4.94, 14.199], [0.806, 8.001, 5.203], [0.138, 6.085, 6.868], [6.625, 2.439, 6.072], [6.857, 0.577, 16.441], [1.982, 0.82, 13.293], [4.644, 0.956, 13.465], [6.006, 2.856, 10.853], [8.436, 3.56, 10.186], [4.524, 8.92, 10.812], [2.778, 10.134, 8.088], [3.251, 4.48, 12.73], [1.266, 2.675, 7.978], [3.678, 4.028, 8.29], [6.469, 0.862, 6.592], [5.175, 7.819, 11.788], [3.36, 0.031, 13.177], [0.199, 9.694, 18.096], [7.447, 4.266, 7.852], [7.717, 10.283, 6.536], [4.834, 8.659, 7.301], [3.55, 8.438, 5.008], [6.79, 0.141, 9.462], [1.484, 5.181, 6.698], [7.299, 7.582, 7.286], [0.168, 2.367, 11.97], [7.779, 9.434, 9.025], [7.78, 0.988, 10.394], [5.354, 0.035, 5.668], [3.398, 9.655, 11.753], [2.321, 7.546, 5.63], [2.573, 7.599, 16.373], [1.369, 4.654, 16.502], [3.804, 4.45, 23.955], [6.25, 7.944, 24.003], [7.852, 0.812, 20.28], [6.569, 6.192, 22.191], [7.686, 0.944, 22.471], [8.379, 4.724, 16.561], [3.848, 6.189, 21.994], [6.452, 8.461, 16.589], [2.64, 7.933, 20.35], [9.103, 9.692, 21.994], [7.687, 4.443, 22.477], [9.057, 7.944, 23.952], [3.803, 0.945, 23.946], [2.438, 7.941, 22.472], [6.245, 0.94, 23.996], [10.044, 5.58, 16.118], [5.03, 6.678, 17.991], [7.943, 4.42, 20.26], [9.445, 9.667, 19.816], [5.438, 9.864, 18.709], [9.051, 0.946, 23.947], [5.133, 4.579, 19.709], [1.175, 7.9, 18.056], [10.351, 6.192, 23.58], [10.444, 6.005, 18.157], [2.438, 4.443, 22.477], [5.103, 9.69, 23.574], [6.568, 2.694, 22.188], [1.323, 9.693, 22.193], [9.215, 6.179, 19.886], [2.726, 2.96, 18.316], [6.248, 4.439, 24.006], [8.677, 9.353, 15.377], [9.097, 2.697, 21.994], [5.1, 6.19, 23.582], [2.435, 0.944, 22.475], [3.848, 2.7, 21.996], [1.3, 4.436, 18.699], [7.689, 7.942, 22.476], [3.955, 2.878, 19.871], [1.319, 6.191, 22.185], [5.388, 2.197, 18.694], [8.067, 9.585, 18.114], [7.942, 8.067, 20.335], [9.322, 2.722, 19.864], [9.055, 4.45, 23.952], [3.851, 9.69, 21.99], [1.318, 2.692, 22.185], [3.044, 0.93, 20.214], [8.003, 2.574, 18.309], [5.193, 7.869, 20.25], [2.651, 4.48, 20.379], [3.921, 7.457, 13.272], [4.958, 4.061, 16.583], [10.35, 9.691, 23.582], [3.98, 6.245, 19.851], [1.0, 7.94, 24.002], [0.994, 0.944, 24.004], [5.1, 2.692, 23.581], [6.763, 3.068, 14.686], [0.998, 4.44, 24.002], [10.439, 4.483, 20.209], [3.807, 7.943, 23.945], [3.85, 9.518, 19.936], [10.349, 2.693, 23.579], [6.531, 7.96, 18.738], [10.479, 7.669, 16.291], [6.834, 0.959, 18.516], [6.574, 9.691, 22.183], [9.097, 6.194, 21.994], [3.471, 9.211, 14.183], [10.486, 10.365, 11.947], [10.619, 2.831, 18.284], [2.514, 6.134, 18.43], [7.749, 6.381, 18.484], [3.266, 3.758, 14.202], [10.738, 8.939, 13.79], [1.269, 1.531, 16.011], [7.928, 2.208, 12.542], [9.139, 6.846, 14.448], [8.332, 4.68, 13.235], [4.175, 9.065, 16.406], [2.754, 9.378, 18.201], [0.407, 6.888, 9.822], [1.426, 1.055, 18.045], [10.461, 7.885, 19.829], [0.963, 2.64, 14.28], [6.767, 4.44, 18.016], [3.961, 0.615, 16.304], [4.97, 2.2, 15.216], [10.438, 0.931, 19.99], [3.482, 5.559, 16.297]]}, "run_times": ["melt and quench of 2 cells with the learned potential PET-MAD, 64 runs (166 atoms): 2,033 to 5,588 s each on 4 vCPUs (AMD EPYC, Intel Xeon).", "r²SCAN relaxation, 128 runs (166 atoms): 487 to 14,001 s each on 16 vCPUs (AMD EPYC, Intel Xeon).", "HSE06 single point, 4 runs (166 atoms): 531 to 1,068 s each on 16 vCPUs (AMD EPYC, Intel Xeon)."]}